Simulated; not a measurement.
{"formula": "Ca2Ni3AuGe4", "space_group": "P-4m2", "property": "optical response and colour of a metal", "method": {"name": "r²SCAN", "program": "dft", "known_error": "In our tests on 21 metals, its reflectance near 633 nm missed the measured one by 4 percentage points in the median, but by 19 to 28 in copper, TiN and AuAl₂, and in an earlier test by 38 in VN."}, "notes": ["The spectrum is that of independent particles, without local fields or spin–orbit coupling. The free electrons' damping isn't calculated, but taken as 0.1 eV. The transitions between bands are smeared by 0.1 eV, and their lifetimes, which would smooth peaks and dips, are left out.", "A reflectance is a flat surface's at normal incidence, and the colour is that of its mirror reflection in daylight. They and ε are means over polarisations. The film is free-standing and has that mean ε, and the sunlight is AM1.5G. The sphere is far smaller than the wavelength, and a value for a range is a mean over photon energy.", "The lowest plasmon is taken as the first energy at which ε₁ rises through zero with an ε₂ under 2, or under 5 if that zero is sharp. The strongest peak of energy loss can lie far higher. Over 8 eV ε₁ often grazes zero, so the plasmon can be many eV wide, and another zero could have counted. Its energy hasn't been tested against measurement."], "structure": {"cell": {"a": 4.149, "c": 9.884}, "sites": [["Ca", "2g", 0, 0.5, 0.2565], ["Ni", "1a", 0, 0, 0], ["Ni", "2g", 0, 0.5, 0.6185], ["Au", "1b", 0.5, 0.5, 0], ["Ge", "1c", 0.5, 0.5, 0.5], ["Ge", "1d", 0, 0, 0.5], ["Ge", "2g", 0, 0.5, 0.8545]], "relaxed_in": "r²SCAN", "starting_structure": "a calculated one from the Alexandria database"}, "values": {"unscreened_plasma_energy_of_free_electrons_eV": 4.83, "least_unscreened_plasma_energy_over_polarisations_eV": 3.22, "polarisation_of_plasmon_and_onset": "across c", "lowest_plasmon_eV": 15.4, "interband_onset_eV": null, "reflectance_percent": {"450 nm": 44, "550 nm": 53, "633 nm": 60, "650 nm": 61}, "permittivity_at_633_nm": {"ε1": -7.1, "ε2": 12}, "interband_ε2": {"0.5 eV": 85, "0.75 eV": 49, "1 eV": 29, "1.25 eV": 22, "1.5 eV": 18, "2 eV": 11, "3 eV": 7.1, "5 eV": 7.5}, "plasmonic_quality_−ε1/ε2_at_633_nm": 0.59, "colour_CIELAB": {"L*": 79, "a*": 2, "b*": 11, "C*": 11}, "sunlight_absorbed_by_an_opaque_piece_percent": 36, "daylight_through_a_10_nm_film_percent": 39, "width_of_hyperbolic_range_eV": 0.0, "absorption_of_a_small_sphere_in_water_um2_per_um3": {"400 to 700 nm": 28, "700 to 1350 nm": 5.3}, "mean_interband_ε2_from_800_to_2500_nm": 37}, "ground_state": {"method": "r²SCAN", "program": "dft", "energy_above_hull_meV_per_atom": 66, "magnetic_order": "none"}, "notes_on_the_results": {"notes": ["The free electrons' plasma energy is 4.83 eV (5.5 across c and 3.2 along c). The plasmon is given for light polarised across c, where the crystal conducts best. That polarisation's ε₁ first rises through zero at 2.92 eV, but with an ε₂ of 7.4 that is too damped to count as a plasmon. The lowest zero that is sharp, or has little loss, is the plasmon at 15.40 eV.", "Up to 8 eV, the mean ε₂ of the transitions between bands has a local peak of 9.2 at 4.4 eV. For light polarised across c, the ε₂ of the transitions between bands is already over 1 at 0.3 eV, the lowest energy that is looked at, so no onset is given. A clear window, in which it stays under 1 just above the plasmon, is looked for only where the plasmon lies under 5 eV.", "At 633 nm, depending on the polarisation, it reflects 59% across c and 64% along c, a contrast of 5 points.", "The absorption of a small sphere of it in water has no strong, clear peak between 0.5 and 5 eV, but rises to 60 μm² per μm³ by 5 eV. The sphere's plasmon needs ε₁ near −3.5 and a small ε₂.", "From 5.74 eV to 6.30 eV, ε₁ is negative for one polarisation and positive for another, and that is the widest of several such stretches. But to count as hyperbolic it has to be larger in size than ε₂ in both, and no such range is 0.05 eV wide. Within that stretch it comes nearest at 6.03 eV, where ε is −0.70 + 7.6i across c and 0.53 + 5.9i along c."]}, "run_times": {"this_property": ["r²SCAN single point with independent-particle optics (10 atoms, 384 k-points, 192-point k-mesh for the optics, 154 bands, k·p interpolation between the k-points): 2.0 min on 4 vCPUs (Intel Xeon)."]}}